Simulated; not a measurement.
{"formula": "Zr6FeTe2", "space_group": "P-62m", "property": "a calculation that gave no result", "of": {"calculation": "the vibrations' shifts with pressure"}, "method": {"name": "the vibrations' shifts with pressure, for the crystal as relaxed in r²SCAN", "program": "dft"}, "notes": ["Those differ slightly, which adds to the error of any difference between the runs, and can by itself fail a check.", "The remaining notes are on the crystal's structure and ground state.", "r²SCAN can give a metal moments that are too large, or that the real one lacks, and can choose the wrong order."], "caution": "Some of these results are doubtful; see the notes after them.", "structure": {"cell": {"a": 7.766, "c": 3.68}, "sites": [["Zr", "3f", 0.4074, 0, 0], ["Zr", "3g", 0.7603, 0, 0.5], ["Fe", "1a", 0, 0, 0], ["Te", "2d", "1/3", "2/3", 0.5]], "relaxed_in": "r²SCAN", "starting_structure": "a measured one from the Crystallography Open Database"}, "ground_state": {"method": "r²SCAN", "program": "dft", "energy_above_hull_meV_per_atom": 0, "magnetic_order": "ferromagnetic", "kind_of_order_is_decided_in_this_method": false}, "notes_on_the_results": {"notes": ["No shifts with pressure are given, since the cell's shape doesn't follow smoothly.", "The remaining notes are on the crystal's structure and ground state.", "The magnetic order is undecided, since an order that lay near or below parallel spins in rougher runs has no final run on this structure.", "A distortion to a lower symmetry shifts atoms by up to 0.07 Å, which is averaged out in the structure that is given."]}, "run_times": {"this_calculation": ["r²SCAN relaxation in a fixed cell, 6 runs (36 atoms, 112 k-points, spin-polarised): from 20 min (3 steps) to 2.4 h (15 steps) on 16 vCPUs (AMD EPYC), summing to 5.4 h.", "r²SCAN relaxation in a fixed cell, 2 runs (36 atoms, 112 k-points, spin-polarised, 5 steps): 11 to 13 min each on 16 vCPUs (AMD EPYC).", "Together these used 93 vCPU-hours."]}}